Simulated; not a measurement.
{"material": "Tl(0001) on InTaO₄(010) (wolframite structure)", "family": "metal films on oxides and halides", "design": {"metal": "Tl(0001)", "substrate": "InTaO4(010)"}, "interface": "Tl(0001) on InTaO₄(010) (wolframite structure)", "metal_structure": "hcp", "model": "A clean film on a clean face, at 0 K. It is strained to a common cell with at least six of its atoms to a layer, and never to a smaller one or a multiple of that, even where the two lattices match, so it usually meets the face at many different sites. The work of adhesion is the work to part them, or twice the metal's surface energy if that is less. The contact angle follows from it by the Young–Dupré equation.", "method": "r²SCAN+rVV10 with PAW at 450 eV, in the DFT code. The learned potential PET-MAD searched for the face's reconstruction and the film's placing, and DFT relaxed the lowest that it found, with the ceramic's lower half held and the film's outer layers rigid. There is no dipole correction. Each material's crystal and surface energy, and an insulator's band edges, were calculated once beforehand, and aren't among this design's timed runs.", "check_against_measurements": {"summary": "The work of adhesion was compared with published wetting, mostly read at second hand (Harding 1970, Ogino 1973, Li 1992, Gladkikh 2015, and others). Nearly all is of liquid drops, whose works were divided by 0.78, the median ratio of the liquids' measured tensions to the calculated surface energies. On 46 pairs, changes were 0.73 J/m² off, against 0.84 for predicting none, but changes of substrate alone were no better than predicting none, and Fe, Co and Ni on silica came out about 1 J/m² too low. So the least change is supported only for a change of metal. A single contact angle, fitted to all pairs, does better, at 0.60. Pairs that reacted in the laboratory were left out, though some are allowed here, such as Ti on MgO. The angle was not scored, and the height and the barrier are unchecked. Three pairs that were found later, on Y₂O₃ and BaTiO₃, were missed by 0.4 to 0.6 J/m², and leave those figures nearly as they are. Only 16 of the listed crystals were compared, so the rest are unchecked, as are films of Sb, Bi and compounds.", "properties": {"work of adhesion": {"bar": "missed, with an error in a change of 0.73 J/m² where at most 0.45 was allowed, and 73% of signs right where 80% were needed", "least_change_taken_as_resolved": "0.8 J/m²"}}, "failed": {"a work of adhesion's change between two substrates": "an error in a change of 0.68 J/m², against a bar of 0.45 and 0.60 for predicting no change"}}, "warnings": ["There is no Hubbard U, and no spin unless the metal is a magnet, so electrons that pass to the oxide's cations are poorly described."], "work_of_adhesion_J_per_m2": 0.68, "work_to_part_J_per_m2": 0.68, "work_to_part_before_sides_relax_J_per_m2": 0.96, "work_to_part_by_PET_MAD_J_per_m2": 0.46, "given_back_as_sides_relax_J_per_m2": {"film": 0.03, "ceramic": 0.26}, "contact_angle_degrees": 64, "metal_surface_energy_J_per_m2": 0.47, "ceramic_surface_energy_mean_of_both_faces_J_per_m2": 1.17, "first_layer_above_highest_ceramic_atom_angstrom": 2.38, "first_layer_to_nearest_ceramic_atom": {"Tl–O": {"least_angstrom": 2.52, "mean_angstrom": 2.83, "film_atoms": 9, "film_atoms_near_the_least": 6, "near_means_within_angstrom": 0.35}, "Tl–In": {"least_angstrom": 3.02, "mean_angstrom": 3.45, "film_atoms": 9, "film_atoms_near_the_least": 4, "near_means_within_angstrom": 0.35}, "Tl–Ta": {"least_angstrom": 3.6, "mean_angstrom": 4.13, "film_atoms": 9, "film_atoms_near_the_least": 3, "near_means_within_angstrom": 0.35}}, "in_the_top_angstrom_of_a_cell_of_the_bare_face": "2 O and 1 In", "area_angstrom2": 99.6, "film_principal_strains": [0.0675, -0.0167], "angle_as_laid_between_film_shortest_in_plane_bond_and_face_shortest_repeat_degrees": 27.8, "k_mesh": [3, 3, 1], "electron_barrier_with_HSE06_edges_eV": 1.94, "ceramic_HSE06_gap_on_its_mesh_eV": 5.46, "barrier_range_over_the_middle_atoms_eV": 0.17, "barrier_definition": "The bulk's HSE06 conduction edge, lined up on the electrostatic potential at the slab's middle atoms, less the slab's r²SCAN+rVV10 Fermi level. The range is the span of those atoms' line-ups. That span is between single sites of a thin, relaxed slab, and isn't the mean's error. In 173 test designs the innermost atoms alone moved the mean by at most about 0.25 eV.", "bulk_HSE06_and_r2SCAN_edges_seconds_on_16_CPUs": 35, "crystals": ["InTaO₄ is indexed in P2/c, with a = 4.831 Å, b = 5.777 Å, c = 5.155 Å, β = 91.3°, as DFT relaxed it. It started from the Crystallography Open Database's entry 4329321, which PET-MAD relaxed first."], "structure_relaxed_by_PET_MAD": {"cell_angstrom": [[-10.31, 0.0, 0.0], [-4.936, -9.66, 0.0], [0.0, 0.0, 32.066]], "elements": ["O", "O", "O", "O", "O", "O", "O", "O", "In", "In", "In", "In", "Ta", "Ta", "Ta", "Ta", "O", "O", "O", "O", "O", "O", "O", "O", "O", "O", "O", "O", "O", "O", "O", "O", "Ta", "Ta", "Ta", "Ta", "In", "In", "In", "In", "O", "O", "O", "O", "O", "O", "O", "O", "O", "O", "O", "O", "O", "O", "O", "O", "In", "In", "In", "In", "Ta", "Ta", "Ta", "Ta", "O", "O", "O", "O", "O", "O", "O", "O", "O", "O", "O", "O", "O", "O", "O", "O", "Ta", "Ta", "Ta", "Ta", "In", "In", "In", "In", "O", "O", "O", "O", "O", "O", "O", "O", "Tl", "Tl", "Tl", "Tl", "Tl", "Tl", "Tl", "Tl", "Tl", "Tl", "Tl", "Tl", "Tl", "Tl", "Tl", "Tl", "Tl", "Tl", "Tl", "Tl", "Tl", "Tl", "Tl", "Tl", "Tl", "Tl", "Tl", "Tl", "Tl", "Tl", "Tl", "Tl", "Tl", "Tl", "Tl", "Tl"], "positions_angstrom": [[-7.339, -3.574, 5.5], [-2.184, -3.574, 5.5], [-7.229, -8.403, 5.5], [-12.384, -8.403, 5.5], [-5.435, -1.253, 5.501], [-10.59, -1.253, 5.501], [-5.326, -6.083, 5.501], [-10.48, -6.083, 5.501], [-8.909, -4.828, 6.025], [-3.754, -4.828, 6.025], [-8.8, -9.658, 6.025], [-13.954, -9.658, 6.025], [-6.387, -2.413, 6.626], [-11.542, -2.413, 6.626], [-6.278, -7.243, 6.626], [-11.432, -7.243, 6.626], [-9.958, -3.476, 7.151], [-4.803, -3.476, 7.151], [-9.848, -8.306, 7.151], [-4.694, -8.306, 7.151], [-7.971, -1.352, 7.151], [-2.816, -1.352, 7.151], [-7.862, -6.182, 7.151], [-13.017, -6.182, 7.151], [-5.431, -1.372, 8.292], [-10.586, -1.372, 8.292], [-5.321, -6.201, 8.292], [-10.476, -6.201, 8.292], [-7.345, -3.458, 8.292], [-2.19, -3.458, 8.292], [-7.236, -8.287, 8.292], [-12.391, -8.287, 8.292], [-8.966, -2.415, 8.741], [-3.811, -2.415, 8.741], [-8.856, -7.245, 8.741], [-14.011, -7.245, 8.741], [-6.334, -4.83, 9.555], [-11.489, -4.83, 9.555], [-1.289, -0.0, 9.555], [-6.443, -0.0, 9.555], [-8.215, -1.162, 9.925], [-3.06, -1.162, 9.925], [-8.106, -5.992, 9.925], [-13.26, -5.992, 9.925], [-9.717, -3.668, 9.925], [-4.562, -3.668, 9.925], [-9.608, -8.497, 9.925], [-4.453, -8.497, 9.925], [-7.106, -3.678, 11.312], [-1.958, -3.682, 11.315], [-7.065, -8.479, 11.285], [-12.222, -8.484, 11.287], [-5.598, -1.177, 11.283], [-10.758, -1.187, 11.285], [-5.558, -5.978, 11.313], [-10.721, -5.98, 11.317], [-8.912, -4.83, 11.591], [-3.755, -4.836, 11.599], [-3.864, 0.003, 11.655], [-9.022, -0.003, 11.648], [-6.307, -2.447, 12.476], [-11.458, -2.461, 12.48], [-6.358, -7.205, 12.478], [-11.524, -7.209, 12.482], [-9.798, -3.458, 12.916], [-4.632, -3.434, 12.909], [-9.941, -8.323, 12.933], [-4.795, -8.344, 12.934], [-7.883, -1.336, 12.927], [-2.713, -1.315, 12.955], [-8.028, -6.212, 12.904], [-13.196, -6.234, 12.915], [-5.293, -1.371, 14.056], [-10.444, -1.405, 14.048], [-5.45, -6.184, 14.134], [-10.616, -6.171, 14.13], [-7.21, -3.499, 14.12], [-2.078, -3.492, 14.126], [-7.379, -8.265, 14.05], [-12.522, -8.288, 14.069], [-8.823, -2.442, 14.525], [-3.696, -2.446, 14.528], [-8.986, -7.201, 14.512], [-14.145, -7.248, 14.542], [-6.338, -4.842, 15.538], [-11.494, -4.821, 15.551], [-6.245, -9.684, 14.935], [-11.365, -9.652, 15.041], [-7.933, -1.245, 15.739], [-2.806, -1.238, 15.754], [-8.198, -6.104, 15.77], [-13.35, -6.15, 15.788], [-9.599, -3.498, 15.821], [-4.534, -3.523, 15.777], [-9.816, -8.444, 15.739], [-4.726, -8.478, 15.712], [-18.78, -9.254, 17.818], [-16.718, -5.949, 18.405], [-20.139, -12.419, 18.212], [-15.166, -9.026, 18.222], [-13.309, -5.806, 18.243], [-16.654, -12.285, 17.984], [-22.132, -8.946, 18.528], [-20.031, -5.871, 17.976], [-23.492, -12.234, 18.014], [-20.456, -10.405, 21.092], [-18.719, -7.26, 20.965], [-22.04, -13.679, 21.116], [-17.027, -10.485, 21.024], [-15.243, -7.23, 21.149], [-18.608, -13.602, 21.096], [-23.885, -10.482, 21.096], [-22.129, -7.12, 21.183], [-25.473, -13.668, 21.009], [-18.639, -9.123, 23.808], [-16.994, -5.903, 23.808], [-20.285, -12.342, 23.808], [-15.203, -9.123, 23.808], [-13.557, -5.903, 23.808], [-16.848, -12.342, 23.808], [-22.076, -9.123, 23.808], [-20.431, -5.903, 23.808], [-23.721, -12.342, 23.808], [-20.333, -10.196, 26.566], [-18.688, -6.976, 26.566], [-21.979, -13.416, 26.566], [-16.897, -10.196, 26.566], [-15.251, -6.976, 26.566], [-18.542, -13.416, 26.566], [-23.77, -10.196, 26.566], [-22.124, -6.976, 26.566], [-25.415, -13.416, 26.566]]}, "structure_relaxed_by_DFT": {"cell_angstrom": [[-10.31, 0.0, 0.0], [-4.936, -9.66, 0.0], [0.0, 0.0, 32.066]], "elements": ["O", "O", "O", "O", "O", "O", "O", "O", "In", "In", "In", "In", "Ta", "Ta", "Ta", "Ta", "O", "O", "O", "O", "O", "O", "O", "O", "O", "O", "O", "O", "O", "O", "O", "O", "Ta", "Ta", "Ta", "Ta", "In", "In", "In", "In", "O", "O", "O", "O", "O", "O", "O", "O", "O", "O", "O", "O", "O", "O", "O", "O", "In", "In", "In", "In", "Ta", "Ta", "Ta", "Ta", "O", "O", "O", "O", "O", "O", "O", "O", "O", "O", "O", "O", "O", "O", "O", "O", "Ta", "Ta", "Ta", "Ta", "In", "In", "In", "In", "O", "O", "O", "O", "O", "O", "O", "O", "Tl", "Tl", "Tl", "Tl", "Tl", "Tl", "Tl", "Tl", "Tl", "Tl", "Tl", "Tl", "Tl", "Tl", "Tl", "Tl", "Tl", "Tl", "Tl", "Tl", "Tl", "Tl", "Tl", "Tl", "Tl", "Tl", "Tl", "Tl", "Tl", "Tl", "Tl", "Tl", "Tl", "Tl", "Tl", "Tl"], "positions_angstrom": [[-7.339, -3.574, 5.5], [-2.184, -3.574, 5.5], [-7.229, -8.403, 5.5], [-12.384, -8.403, 5.5], [-5.435, -1.253, 5.501], [-10.59, -1.253, 5.501], [-5.326, -6.083, 5.501], [-10.48, -6.083, 5.501], [-8.909, -4.828, 6.025], [-3.754, -4.828, 6.025], [-8.8, -9.658, 6.025], [-13.954, -9.658, 6.025], [-6.387, -2.413, 6.626], [-11.542, -2.413, 6.626], [-6.278, -7.243, 6.626], [-11.432, -7.243, 6.626], [-9.958, -3.476, 7.151], [-4.803, -3.476, 7.151], [-9.848, -8.306, 7.151], [-4.694, -8.306, 7.151], [-7.971, -1.352, 7.151], [-2.816, -1.352, 7.151], [-7.862, -6.182, 7.151], [-13.017, -6.182, 7.151], [-5.431, -1.372, 8.292], [-10.586, -1.372, 8.292], [-5.321, -6.201, 8.292], [-10.476, -6.201, 8.292], [-7.345, -3.458, 8.292], [-2.19, -3.458, 8.292], [-7.236, -8.287, 8.292], [-12.391, -8.287, 8.292], [-8.966, -2.415, 8.741], [-3.811, -2.415, 8.741], [-8.856, -7.245, 8.741], [-14.011, -7.245, 8.741], [-6.334, -4.83, 9.555], [-11.489, -4.83, 9.555], [-1.289, -0.0, 9.555], [-6.443, -0.0, 9.555], [-8.215, -1.162, 9.925], [-3.06, -1.162, 9.925], [-8.106, -5.992, 9.925], [-13.26, -5.992, 9.925], [-9.717, -3.668, 9.925], [-4.562, -3.668, 9.925], [-9.608, -8.497, 9.925], [-4.453, -8.497, 9.925], [-7.114, -3.668, 11.289], [-1.974, -3.675, 11.286], [-7.055, -8.485, 11.264], [-12.211, -8.492, 11.269], [-5.609, -1.175, 11.274], [-10.775, -1.186, 11.268], [-5.545, -5.988, 11.277], [-10.708, -5.99, 11.286], [-8.912, -4.827, 11.618], [-3.76, -4.832, 11.63], [-3.864, -0.001, 11.67], [-9.024, -0.008, 11.662], [-6.337, -2.432, 12.484], [-11.495, -2.449, 12.479], [-6.332, -7.217, 12.468], [-11.488, -7.227, 12.477], [-9.848, -3.456, 12.898], [-4.675, -3.431, 12.906], [-9.886, -8.298, 12.898], [-4.748, -8.326, 12.903], [-7.935, -1.359, 12.898], [-2.768, -1.338, 12.929], [-7.98, -6.209, 12.887], [-13.152, -6.241, 12.89], [-5.355, -1.348, 14.074], [-10.498, -1.375, 14.038], [-5.4, -6.178, 14.08], [-10.581, -6.172, 14.1], [-7.254, -3.498, 14.098], [-2.119, -3.49, 14.105], [-7.327, -8.279, 14.042], [-12.468, -8.316, 14.063], [-8.877, -2.437, 14.512], [-3.741, -2.432, 14.528], [-8.949, -7.21, 14.504], [-14.094, -7.254, 14.51], [-6.331, -4.853, 15.476], [-11.492, -4.818, 15.522], [-6.24, -9.671, 15.072], [-11.38, -9.654, 15.218], [-8.023, -1.26, 15.731], [-2.854, -1.243, 15.739], [-8.16, -6.074, 15.724], [-13.291, -6.118, 15.72], [-9.681, -3.521, 15.762], [-4.581, -3.535, 15.753], [-9.756, -8.428, 15.722], [-4.675, -8.443, 15.697], [-18.725, -9.226, 17.937], [-16.836, -5.883, 18.308], [-20.283, -12.33, 18.213], [-15.169, -9.137, 18.236], [-13.52, -5.9, 18.22], [-16.836, -12.4, 18.014], [-22.141, -8.977, 18.325], [-20.172, -5.948, 17.943], [-23.672, -12.272, 18.082], [-20.351, -10.25, 20.854], [-18.681, -7.15, 20.797], [-21.996, -13.576, 20.903], [-16.948, -10.432, 20.836], [-15.263, -7.178, 20.922], [-18.578, -13.531, 20.858], [-23.759, -10.353, 20.896], [-22.078, -7.034, 20.871], [-25.429, -13.562, 20.807], [-18.603, -9.128, 23.444], [-16.958, -5.908, 23.444], [-20.248, -12.348, 23.444], [-15.167, -9.128, 23.444], [-13.521, -5.908, 23.444], [-16.812, -12.348, 23.444], [-22.04, -9.128, 23.444], [-20.394, -5.908, 23.444], [-23.685, -12.348, 23.444], [-20.297, -10.202, 26.203], [-18.652, -6.982, 26.203], [-21.942, -13.421, 26.203], [-16.861, -10.202, 26.203], [-15.215, -6.982, 26.203], [-18.506, -13.421, 26.203], [-23.734, -10.202, 26.203], [-22.088, -6.982, 26.203], [-25.379, -13.421, 26.203]]}, "run_times": ["search of a film's placings with PET-MAD (132 atoms): 136 s on 16 vCPUs (AMD EPYC).", "r²SCAN+rVV10 relaxation of a slab, 5 runs (36 to 132 atoms): 97 to 996 s each on 16 vCPUs (AMD EPYC, Intel Xeon).", "r²SCAN+rVV10 levels of a slab (132 atoms): 181 s on 16 vCPUs (Intel Xeon)."]}